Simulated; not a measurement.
{"material": "amorphous Sn₇₃Zn₂₀W₇ oxide", "family": "amorphous oxide semiconductors", "design": {"base": "Sn", "second": "W", "second_percent": 7, "third": "Zn", "third_percent": 20, "fourth": null, "fourth_percent": 0}, "nominal_atomic_percent": {"O": 65.16, "Sn": 25.44, "W": 2.44, "Zn": 6.97}, "method": "One cell of this glass, which learned potentials quenched from the melt and DFT then relaxed. One cell's values scatter about the glass's. Springs kept the hot anions from pairing. So fast a quench leaves more disorder than a real glass has, and the composition may really crystallise or unmix. VASP then calculated the cells in r²SCAN+rVV10 at one k-point, without spin. A cell counts as relaxed if no force is over 0.15 eV/Å. A learned potential proposes how the ions follow a strain or a field, and directions in which it slides are pinned. That can leave one cell's modulus a fifth too high. The moduli are Voigt's averages, an upper bound. Neighbours are counted within 1.32 times the cation's usual distance to its three nearest anions, and their means are over the cations. The mean bond length averages each kind of bond's median. The formation energy is from the elements' crystals and molecules, whose runs had their own cutoff and k-meshes, with no correction. The electrons' responses are plain r²SCAN's. ε∞ is from our DFT code, by perturbation theory on a 3×3×3 mesh, with the cells as VASP had relaxed them. The ions' part of κ is VASP's, with Born charges from a finite field at one k-point. The spectrum is VASP's, of independent electrons on a 3×3×3 mesh, with the empty bands raised by HSE06's shift. Tauc's line is fitted where α is 30,000 to 200,000 per cm, and no gap is given where it ends well below the cells' lowest transitions. The index is at 633 nm, from our DFT code's ε∞, with that spectrum's dispersion.", "check_against_measurements": {"summary": "Against measurements on dense films and bulk glasses of oxides and oxynitrides, this method's mean error, and its root-mean-square error in a change, were: density 1% low and 5% (45 cases); Young's modulus 18% low and 21% (29 cases); index 1% high and 3% (34 cases); dielectric constant κ 3% low and 37% (76 cases); Tauc gap 13% low and 23% (31 cases, and 1 with no value). Over amorphous materials of all sorts, they were 1% high and 2% for 50 bond lengths, and 1% high and 13% for 53 coordination numbers. No formation energy or thermal conductivity was compared. Those cases had ε∞ from VASP's finite field at one k-point, so the index and κ with our DFT code's ε∞ haven't been compared with measurements.", "properties": {"density": {"bar": "met", "least_change_taken_as_resolved": "12%"}, "Young's modulus": {"bar": "missed, with an error in a change of 21% (23% among films), against a bar of 11% and 64% for predicting no change", "least_change_taken_as_resolved": "26%"}, "refractive index": {"bar": "missed, with an error in a change of 4.1% among films, against a bar of 3.5% and 19% for predicting no change", "least_change_taken_as_resolved": "7%"}, "dielectric constant κ": {"bar": "missed, with an error in a change of 37% (45% among films), against a bar of 15% and 90% for predicting no change", "least_change_taken_as_resolved": "57%"}, "mean bond length": {"bar": "missed, with an error in a change of 2.7% among films, against a bar of 2% and 22% for predicting no change", "least_change_taken_as_resolved": "4%"}, "mean coordination number": {"bar": "missed, with an error in a change of 13% (15% among films), against a bar of 10% and 69% for predicting no change", "least_change_taken_as_resolved": "17%"}}}, "atoms_in_the_cell": {"O": 66, "Sn": 25, "W": 3, "Zn": 7}, "density_g_per_cm3": 6.56, "youngs_modulus_gpa": 113.503, "mean_coordination": 5.714, "mean_bond_length_angstrom": 2.053, "formation_energy_ev_per_atom": -1.767, "static_dielectric_constant": 14.478, "refractive_index": 2.138, "tauc_gap_ev": 2.919, "bulk_modulus_gpa": 107.06, "shear_modulus_gpa": 42.886, "electronic_dielectric_constant": 4.345, "hse06_gap_between_levels_at_gamma_ev": 2.38, "failures": [], "structure_from_the_learned_potential": {"cubic_cell_side_angstrom": 10.874, "positions_angstrom": {"O": [[0.688, 9.527, 3.803], [3.487, 8.02, 3.29], [0.195, 1.998, 4.805], [10.684, 7.874, 1.667], [5.328, 4.169, 5.985], [6.427, 6.221, 3.722], [10.547, 4.234, 3.588], [5.385, 2.971, 3.532], [8.33, 5.004, 5.5], [8.491, 6.46, 1.738], [1.782, 0.702, 9.585], [1.827, 5.626, 6.757], [9.679, 10.532, 1.845], [4.861, 5.082, 1.984], [9.534, 10.209, 5.253], [8.316, 7.731, 6.531], [10.537, 4.766, 6.641], [2.451, 4.252, 2.096], [7.413, 1.005, 9.913], [2.779, 6.956, 1.024], [7.267, 10.35, 0.811], [3.754, 3.873, 7.785], [3.854, 6.016, 4.884], [2.105, 9.627, 0.975], [3.115, 1.75, 2.975], [6.226, 3.514, 8.734], [7.997, 2.611, 4.544], [3.502, 1.88, 0.254], [9.189, 7.157, 9.388], [9.793, 7.223, 4.245], [9.968, 1.415, 9.967], [1.433, 2.588, 7.754], [4.871, 7.411, 9.878], [6.507, 0.602, 3.267], [1.114, 6.571, 9.628], [2.18, 8.219, 6.023], [7.661, 8.836, 3.408], [4.351, 9.466, 7.123], [7.068, 9.28, 8.473], [2.445, 8.826, 9.153], [5.924, 7.609, 1.579], [8.801, 1.995, 1.224], [4.201, 1.405, 5.966], [5.653, 7.698, 5.938], [8.931, 3.91, 9.814], [4.72, 10.111, 1.265], [1.167, 3.597, 10.236], [1.48, 10.725, 7.068], [4.7, 9.988, 4.178], [3.934, 6.465, 7.727], [0.694, 2.059, 1.591], [4.597, 10.103, 9.645], [7.052, 1.534, 7.136], [10.836, 7.901, 7.254], [6.622, 6.211, 8.295], [7.433, 4.248, 2.543], [1.385, 6.483, 3.242], [9.501, 2.236, 7.218], [9.594, 9.61, 10.228], [6.541, 5.361, 0.026], [2.528, 3.717, 4.97], [10.777, 5.076, 0.937], [9.602, 10.594, 7.8], [3.621, 4.462, 10.325], [4.249, 1.455, 8.64], [5.921, 2.24, 1.009]], "Sn": [[10.296, 3.114, 0.305], [5.095, 5.343, 9.238], [5.532, 0.563, 10.786], [6.702, 4.397, 4.533], [1.93, 7.346, 7.889], [5.288, 2.479, 7.205], [9.552, 9.31, 3.502], [9.751, 3.389, 5.417], [3.741, 8.712, 0.035], [2.699, 2.666, 9.288], [1.833, 5.328, 0.128], [0.221, 1.078, 8.112], [8.945, 8.754, 8.204], [1.293, 2.824, 3.389], [1.627, 8.417, 2.486], [7.344, 2.248, 2.571], [5.638, 8.028, 7.969], [4.208, 3.127, 1.715], [3.979, 8.531, 5.281], [3.35, 6.031, 2.914], [8.033, 2.479, 8.701], [4.706, 1.075, 4.134], [3.121, 10.564, 8.244], [10.314, 6.029, 2.682], [9.757, 6.46, 6.149]], "W": [[3.268, 4.812, 6.154], [8.87, 0.092, 0.286], [6.732, 6.056, 1.746]], "Zn": [[8.485, 0.53, 6.27], [10.507, 7.616, 10.645], [7.208, 7.706, 4.87], [8.072, 5.658, 9.537], [1.927, 0.697, 0.78], [6.081, 9.572, 2.565], [0.557, 9.549, 5.847]]}}, "structure_relaxed_by_dft": {"cubic_cell_side_angstrom": 10.841, "positions_angstrom": {"O": [[0.715, 9.531, 3.792], [3.499, 7.992, 3.268], [0.198, 1.976, 4.813], [10.63, 7.89, 1.709], [5.308, 4.15, 5.975], [6.373, 6.223, 3.69], [10.513, 4.215, 3.587], [5.345, 2.963, 3.512], [8.287, 5.015, 5.463], [8.464, 6.45, 1.728], [1.762, 0.687, 9.549], [1.786, 5.598, 6.722], [9.676, 10.543, 1.843], [4.845, 5.072, 1.973], [9.482, 10.174, 5.202], [8.276, 7.726, 6.553], [10.46, 4.743, 6.679], [2.44, 4.234, 2.099], [7.417, 1.004, 9.876], [2.771, 6.929, 1.022], [7.26, 10.313, 0.792], [3.72, 3.843, 7.767], [3.835, 6.009, 4.884], [2.092, 9.595, 0.966], [3.086, 1.707, 2.947], [6.204, 3.492, 8.703], [7.973, 2.589, 4.545], [3.478, 1.873, 0.248], [9.164, 7.146, 9.385], [9.761, 7.208, 4.257], [9.946, 1.417, 9.935], [1.418, 2.595, 7.72], [4.842, 7.379, 9.824], [6.49, 0.596, 3.252], [1.11, 6.553, 9.607], [2.176, 8.194, 6.004], [7.658, 8.789, 3.355], [4.356, 9.417, 7.105], [7.062, 9.258, 8.518], [2.432, 8.796, 9.132], [5.886, 7.605, 1.519], [8.774, 2.006, 1.223], [4.179, 1.392, 5.932], [5.668, 7.652, 5.931], [8.904, 3.899, 9.779], [4.692, 10.096, 1.285], [1.158, 3.587, 10.202], [1.491, 10.704, 7.019], [4.71, 9.933, 4.194], [3.897, 6.402, 7.692], [0.677, 2.056, 1.592], [4.596, 10.059, 9.622], [7.014, 1.5, 7.104], [10.804, 7.891, 7.241], [6.609, 6.176, 8.257], [7.421, 4.248, 2.544], [1.372, 6.467, 3.241], [9.464, 2.244, 7.185], [9.621, 9.589, 10.198], [6.513, 5.329, 0.022], [2.521, 3.708, 4.923], [10.747, 5.078, 0.947], [9.569, 10.579, 7.75], [3.619, 4.443, 10.307], [4.232, 1.437, 8.602], [5.909, 2.232, 0.995]], "Sn": [[10.261, 3.125, 0.306], [5.082, 5.324, 9.208], [5.551, 0.534, 10.758], [6.658, 4.4, 4.514], [1.916, 7.318, 7.868], [5.265, 2.455, 7.175], [9.548, 9.276, 3.45], [9.717, 3.386, 5.401], [3.739, 8.678, 0.046], [2.681, 2.644, 9.259], [1.83, 5.312, 0.129], [0.222, 1.073, 8.067], [8.94, 8.749, 8.207], [1.291, 2.798, 3.389], [1.638, 8.399, 2.488], [7.322, 2.249, 2.568], [5.66, 8.009, 7.953], [4.192, 3.122, 1.683], [3.985, 8.455, 5.271], [3.334, 6.002, 2.92], [8.012, 2.472, 8.656], [4.674, 1.048, 4.1], [3.117, 10.518, 8.213], [10.266, 6.014, 2.692], [9.708, 6.445, 6.161]], "W": [[3.246, 4.784, 6.151], [8.872, 0.113, 0.274], [6.696, 6.052, 1.733]], "Zn": [[8.436, 0.544, 6.191], [10.481, 7.625, 10.641], [7.216, 7.707, 4.85], [8.059, 5.643, 9.513], [1.912, 0.691, 0.793], [6.075, 9.525, 2.548], [0.551, 9.527, 5.815]]}}, "run_times": ["r²SCAN response to a field in our DFT code, 4 runs (100 to 101 atoms): 29 to 33 s each on one H100."]}